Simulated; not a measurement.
{"property": "capture of carriers at a defect's level", "host": "wurtzite AlN", "formula": "AlN", "space_group": "P6_3mc", "defect": "Ir on a site of Al", "symbol": "Ir_Al", "level": "(0/-1)", "series": ["Capture at the levels of Ir_Al in wurtzite AlN", "Capture at the (0/-1) level of Ir_Al in wurtzite AlN, alone and with a neighbouring defect", "Capture at the (0/-1) level of defects on a site of Al in wurtzite AlN", "Capture at the (0/-1) level of Ir on a cation's site, in several hosts"], "method": "Every value is calculated by DFT, and not measured, in our plane-wave PAW DFT code. Each is under its method's name: the screened hybrid HSE06; DD-r²SCAN, which is r²SCAN with a share of 1/ε∞ = 0.236 of unscreened exact exchange; the middle-range hybrid HISS; or plain r²SCAN, whose gap is too narrow. The cell has 160 sites, on r²SCAN's lattice, with one mean-value k-point and smooth cutoffs centred on 480 eV (HSE06 and HISS) and 570 eV (DD-r²SCAN and r²SCAN). Each charge's start came from a search of many sites, shapes and spins in r²SCAN and HSE06. HSE06 relaxed those starts. To find two states that a downhill path joins, one charge's structure is then given the other charge and relaxed. Each method relaxed both states at those spins, and followed each along the line through the minima, with closed shells kept unpolarised. Lower electronic states were searched for at both minima's structures, and not at the other points. The points take a looser SCF tolerance than the default, which moved a test's energy by under 0.2 meV. Where the carrier leaves its orbital on the defect, the difference of the two curves is extended as a straight line. Levels have Kumagai and Oba's correction (Phys. Rev. B 89, 195205), and count from that method's own band edges. The ions beyond the cell are added, as a second vibration that a point charge displaces, to the relaxation energies, Huang–Rhys factors, light, barriers and cross-sections. Cross-sections follow Alkauskas, Yan and Van de Walle (Phys. Rev. B 90, 075202), on each method's anharmonic curves. All take HSE06's electron–phonon coupling with the bands within 26 meV of the edge, uncorrected for the cell's charge, and a point charge's Sommerfeld factor at HSE06's harmonic mean mass. That analysis is by our own code. There is no spin–orbit coupling, dispersion term, vibrational entropy or narrowing of the gap by vibrations.", "lab_check": {"result": "This kind missed most of the marks that were set before it was compared with measurements. Only its levels passed. The figures are HSE06's, mostly for Si, Ge and GaN, and no gate oxide or silicon nitride was checked.", "levels": "Passed in HSE06 and DD-r²SCAN, and missed in the other two. 55 of 57 were found, and missed by 0.13 eV on average (10% of the gap), and by up to 0.67. DD-r²SCAN's missed by 0.13, HISS's by 0.18 and r²SCAN's by 0.28. Differences within a host missed by 0.14 eV, which is 90% of their mean size, though those over 0.2 eV had the right sign in 93% of pairs. The only three in oxides (Ga₂O₃ and ZnO) were all about 0.4 eV too shallow (34 to 71% of their depth). HSE06's gaps of GaN and AlN are 8% too narrow, and the other hybrids' 5 to 16% too wide. Oxides' gaps may be further off.", "relaxation_energies": "Missed. 20 were too large by 0.17 eV on average (53% of the measured mean), as an offset and not a factor, and the other hybrids' were larger still. In GaN about 0.07 eV of that comes from how the measured ones are defined. Changes within a host were good to 28%, and those over 0.1 eV had the right sign in 96% of pairs. Ten phonon energies were 37% too low, largely as they leave out the ions beyond the cell.", "light": "Missed. All 16 energies were too low, by 0.45 eV on average (17%; DD-r²SCAN's missed by 12% and HISS's by 11%) and by up to 1.3 in ZnO, though changes over 0.2 eV within a host all had the right sign. Ten widths in GaN were within 11% on average, but their order was unreliable.", "cross_sections": "Missed badly. 30 of 44 got a value. The 16 that release under three times their relaxation energy were off by a median factor of 10, and by up to 10⁵. The other 14 were off by a median factor of about 6,000, and by up to 10¹⁰ or more, nearly all too low, as were all 7 at attractive centres.", "barriers": "Missed. The cross-sections' own had a value for only 11, which missed by 0.02 eV on average, or as much as their size. Of the 16 classical barriers on the curves, 8 were under 0.1 eV, and the rest were 0.12 to 2.3 eV. So a high barrier or a small cross-section here doesn't show that the real capture is slow."}, "known_error": "A random sample, of 69 levels of 25 defects, was repeated in HSE06 in a cell about twice as large, at one k-point. In gaps over 2 eV the levels moved by 0.3% of the gap on average, the relaxation energies by 1.5% of their mean and the barriers by 5% of theirs. In narrower gaps those were 1.3%, 7% and 27%, the last mostly in a few cases. Cross-sections typically moved under twofold, but at worst by over 10⁵ (in Ge). By the later, fuller set of those repeats, about one in nine distances between the minima, and one in seven Huang–Rhys factors, moved by 10% or more. Searching 26 crossings in all coordinates changed their barriers by about 20% of their mean, and lowered 5 by over 0.1 eV. In a small cell, VASP's HSE06 repeated 172 sums of the two relaxation energies to 0.3% of their mean in the wider gaps, and to 0.5% in the narrower. In one more it ended in another electronic state, and was 55% higher. A barrier that rests on an extended curve is rough. Searching 47 defects again, with three times the random moves, found a state that was over 0.1 eV lower at 5 of their 154 stable charges (3%), all in oxides.", "definitions": "Q is the mass-weighted distance along the straight line from the higher charge's minimum (x = 0) to the lower's (x = 1). A charge's relaxation energy is its energy at the other's structure above its own minimum. Its phonon energy is from the cell's curvature along Q about that minimum, and its Huang–Rhys factor counts the phonons in its relaxation. A barrier on the curves is the least classical energy at which the two states meet, with the carrier at its band's edge. Tunnelling or a crossing off the line can make a real activation energy far lower, and a repulsive centre's field adds to it. Marcus's is (released − λ)²/4λ, for the mean relaxation energy λ, where the two are within twofold. A capture is inverted if it releases more than the final charge's relaxation energy. Light's energies are vertical ones, between the level and that band's edge. They're given where they lie in the gap and both charges keep the carrier on the defect, and don't show that it glows. A width is at half height, for a Gaussian. It takes one vibration along the line for all those in the cell, and so is narrower than they would give wherever soft and stiff ones both take part. A cross-section is for direct capture by many phonons alone, into one final structure, and is the coefficient over √(3kT/m), with the density-of-states mass. It leaves out capture through excited or hydrogen-like states, other vibrations, Auger capture and light, so a real one can be far larger. The carrier is taken to be in its band, though many oxides trap holes by themselves. A host's atom between the sites, with an empty site beside it, has sometimes just swung aside by about 1 Å, with its bonds whole. A small v is a vacancy.", "band_gap_eV": {"HSE06": 5.59, "DD-r²SCAN": 6.65, "HISS": 6.62, "r²SCAN": 4.91}, "level_above_valence_band_eV": {"HSE06": 3.19, "DD-r²SCAN": 3.55, "HISS": 3.56, "r²SCAN": 2.67}, "distance_between_the_minima_u½Å": {"HSE06": 4.81, "DD-r²SCAN": 4.18, "HISS": 4.34, "r²SCAN": 4.74}, "longest_move_of_an_atom_Å": {"HSE06": 0.34, "DD-r²SCAN": 0.32, "HISS": 0.33, "r²SCAN": 0.33}, "part_of_each_relaxation_energy_from_ions_beyond_the_cell_eV": 0.2, "states": [{"charge": 0, "net_spin_μB": 2, "structure_in_HSE06": "One Ir lies on a 4-fold site of Al, with 4 N at 2.06 to 2.07 Å.", "relaxation_energy_eV": {"HSE06": 0.92, "DD-r²SCAN": 0.93, "HISS": 0.98, "r²SCAN": 0.87}, "phonon_energy_meV": {"HSE06": 16, "DD-r²SCAN": 19, "HISS": 19, "r²SCAN": 16}, "Huang_Rhys_factor": {"HSE06": 46.0, "DD-r²SCAN": 41.0, "HISS": 43.0, "r²SCAN": 44.0}}, {"charge": -1, "net_spin_μB": 3, "structure_in_HSE06": "One Ir lies on a 4-fold site of Al, with 4 N at 2.10 to 2.14 Å.", "relaxation_energy_eV": {"HSE06": 1.03, "DD-r²SCAN": 1.03, "HISS": 1.11, "r²SCAN": 0.95}, "phonon_energy_meV": {"HSE06": 18, "DD-r²SCAN": 20, "HISS": 21, "r²SCAN": 18}, "Huang_Rhys_factor": {"HSE06": 48.0, "DD-r²SCAN": 42.0, "HISS": 46.0, "r²SCAN": 44.0}}], "electron_capture": {"reaction": "Ir_Al(0) + e⁻ → Ir_Al(-1)", "centre": "neutral", "energy_released_eV": {"HSE06": 2.4, "DD-r²SCAN": 3.1, "HISS": 3.06, "r²SCAN": 2.23}, "Marcus's_barrier_eV": {"HSE06": 0.52, "DD-r²SCAN": 1.15, "HISS": 0.97, "r²SCAN": 0.48}, "emitted_light_eV": {"HSE06": 1.37, "DD-r²SCAN": 2.07, "HISS": 1.94, "r²SCAN": 1.28}, "its_width_at_0_K_eV": {"HSE06": 0.45, "DD-r²SCAN": 0.47, "HISS": 0.48, "r²SCAN": 0.44}, "absorbed_light_that_frees_the_carrier_eV": {"HSE06": 3.32, "DD-r²SCAN": 4.03, "HISS": 4.03, "r²SCAN": 3.1}, "doubts_on_the_cross_section": "With the coupling at Ir_Al(0) instead, HSE06 gives 1.5e-19 cm².", "direct_multiphonon_cross_section_at_300_K_cm²": {"HSE06": 1.8e-18, "DD-r²SCAN": 4.2e-23, "HISS": 8.8e-22, "r²SCAN": 3.1e-18}, "its_range_among_the_hybrids_in_decades": 4.6, "in_HSE06": {"coupling_eV_per_u½Å": 0.043, "coupling_taken_at": "Ir_Al(-1)", "Sommerfeld_factor_at_300_K": 1.0, "coefficient_at_300_K_cm³_per_s": 3.9e-11, "cross_section_cm²": {"150 K": 2.5e-19, "450 K": 9.4e-18}, "its_activation_energy_near_300_K_eV": 0.1}}, "hole_capture": {"reaction": "Ir_Al(-1) + h⁺ → Ir_Al(0)", "centre": "attractive", "energy_released_eV": {"HSE06": 3.19, "DD-r²SCAN": 3.55, "HISS": 3.56, "r²SCAN": 2.67}, "barrier_rests_on_an_extended_curve_in": "HSE06, DD-r²SCAN, HISS and r²SCAN", "Marcus's_barrier_eV": {"HSE06": 1.25, "DD-r²SCAN": 1.69, "HISS": 1.51, "r²SCAN": 0.86}, "emitted_light_eV": {"HSE06": 2.27, "DD-r²SCAN": 2.62, "HISS": 2.58, "r²SCAN": 1.81}, "its_width_at_0_K_eV": {"HSE06": 0.43, "DD-r²SCAN": 0.44, "HISS": 0.45, "r²SCAN": 0.43}, "absorbed_light_that_frees_the_carrier_eV": {"HSE06": 4.23, "DD-r²SCAN": 4.58, "HISS": 4.68, "r²SCAN": 3.62}, "doubts_on_the_cross_section": "In HSE06 the capture releases over three times its relaxation energy, where one vibration gives far too little, and other routes usually take over. An attractive centre often captures much faster through its hydrogen-like states.", "direct_multiphonon_cross_section_at_300_K_cm²": {"HSE06": 2.1e-24, "DD-r²SCAN": "under 1e-24", "HISS": "under 1e-24", "r²SCAN": 7.3e-21}, "in_HSE06": {"coupling_eV_per_u½Å": 0.041, "coupling_taken_at": "Ir_Al(0)", "Sommerfeld_factor_at_300_K": 16.0, "coefficient_at_300_K_cm³_per_s": 1.9e-17, "cross_section_cm²": {"150 K": "under 1e-24", "450 K": 3.2e-23}, "its_activation_energy_near_300_K_eV": 0.14}}, "agreement_between_methods": {"the_level_lies": {"in the gap's upper half": "HSE06, DD-r²SCAN, HISS and r²SCAN"}, "the_lower_barrier_on_the_curves_is": {"the electron's": "HSE06, DD-r²SCAN, HISS and r²SCAN"}, "the_electron's_capture_is": {"inverted": "HSE06, DD-r²SCAN, HISS and r²SCAN"}, "the_hole's_capture_is": {"inverted": "HSE06, DD-r²SCAN, HISS and r²SCAN"}, "range_of_λ_among_the_hybrids_as_percent_of_its_mean": 7}, "atoms_in_HSE06": {"orbital_that_takes_the_carrier": "By Löwdin's projections at x = 0.5 and one k-point, which can make like atoms differ, it has 50% on Ir1 (mostly d) and 18% on N1 (mostly p), and 1% on the half of the atoms that is furthest from the defect.", "bonds_and_near_distances_that_change_most_Å_from_0_to_-1": ["Al3–N5 1.988 → 1.892", "N2–Ir1 2.066 → 2.138", "N3–Ir1 2.067 → 2.138", "N4–Ir1 2.069 → 2.139", "N1–Al2 1.900 → 1.838", "N1–Al1 1.900 → 1.839"], "columns": "atom | place at x = 0, in Å from the defect's middle | move to x = 1, in Å | moments at x = 0 and 1, in μB | Bader charges likewise", "nearest_atoms": ["Ir1 | 0.00 0.00 0.00 | 0.00 0.00 0.30 | 1.21 1.89 | 0.88 0.57", "N1 | 0.00 -0.01 2.06 | 0.00 0.00 0.34 | 0.02 0.12 | -2.05 -2.21", "N2 | 0.00 2.02 -0.43 | 0.00 -0.04 -0.06 | 0.14 0.14 | -2.13 -2.20", "N3 | 1.75 -1.02 -0.43 | -0.03 0.02 -0.07 | 0.15 0.15 | -2.13 -2.20", "N4 | -1.75 -1.02 -0.43 | 0.03 0.02 -0.06 | 0.15 0.15 | -2.13 -2.20", "N5 | 0.00 -0.01 -2.75 | 0.00 0.00 -0.17 | 0.00 0.02 | -2.41 -2.48", "Al1 | 0.00 1.80 2.65 | 0.00 0.01 0.06 | 0.01 0.03 | 2.48 2.49", "Al2 | -1.56 -0.91 2.65 | -0.01 0.00 0.05 | 0.01 0.03 | 2.48 2.48", "Al3 | 0.00 -0.01 -4.74 | 0.00 0.00 -0.08 | 0.00 0.00 | 2.48 2.48"]}, "curves_in_HSE06": {"columns": "x | Q in u½Å | the cell's energy in eV above its own minimum, of Ir_Al(0) | of Ir_Al(-1). Brackets mark a point that the curve leaves out, as one charge's electrons are changing their state there or before it, and a dash one that wasn't obtained.", "points": ["-1.49 | -7.19 | 2.673 | (5.446)", "-1.19 | -5.73 | 1.467 | (4.080)", "-0.85 | -4.10 | 0.654 | 2.863", "-0.44 | -2.13 | 0.156 | 1.723", "0.00 | 0.00 | 0.000 | 0.835", "0.25 | 1.20 | 0.045 | 0.477", "0.50 | 2.41 | 0.177 | 0.217", "0.75 | 3.61 | 0.401 | 0.056", "1.00 | 4.81 | 0.721 | 0.000", "1.40 | 6.74 | (1.329) | 0.152", "1.79 | 8.61 | – | 0.613", "2.18 | 10.48 | – | 1.409", "2.58 | 12.42 | – | 2.609"]}, "host_crystal": {"primitive_cell_Å": ["3.1071 0.0000 0.0000", "-1.5536 2.6908 0.0000", "0.0000 0.0000 4.9789"], "supercell_matrix": [[-4, 0, 0], [1, -2, 2], [2, 5, 0]], "nearest_image_Å": 12.4, "means_over_directions_in_r²SCAN": {"optical_permittivity": 4.24, "static_permittivity": 8.23, "mean_longitudinal_optical_phonon_meV": 113}, "masses_of_one_band_and_valley_in_HSE06": {"electron": {"density_of_states": 0.3, "harmonic_mean": 0.3}, "hole": {"density_of_states": 1.6, "harmonic_mean": 0.64}}}, "run_times": ["HSE06 relaxation and search for lower electronic states in our DFT code, 3 runs (160 atoms): 22 to 28 s each on one H100.", "HSE06 in our DFT code: both charges' relaxations, the points of both curves, and the searches for lower electronic states (160 atoms): 168 s on one H100.", "HSE06 relaxation of the perfect supercell, and band edges in the primitive cell, in our DFT code (160 atoms): 16 s on one H200.", "HSE06 electron–phonon couplings with the band edges in our DFT code (160 atoms): 122 s on one H100.", "DD-r²SCAN in our DFT code: both charges' relaxations, the points of both curves, and the searches for lower electronic states (160 atoms): 233 s on one H100.", "DD-r²SCAN relaxation of the perfect supercell, and band edges in the primitive cell, in our DFT code (160 atoms): 19 s on one H100.", "HISS in our DFT code: both charges' relaxations, the points of both curves, and the searches for lower electronic states (160 atoms): 220 s on one H100.", "HISS relaxation of the perfect supercell, and band edges in the primitive cell, in our DFT code (160 atoms): 34 s on one H200.", "r²SCAN in our DFT code: both charges' relaxations, the points of both curves, and the searches for lower electronic states (160 atoms): 683 s on 32 vCPUs (AMD EPYC 9755).", "r²SCAN relaxation of the perfect supercell, and band edges in the primitive cell, in our DFT code (160 atoms): 27 s on 32 vCPUs (Intel Xeon)."]}